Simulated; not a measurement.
{"formula": "Ca", "space_group": "Fm-3m", "property": "the thermal expansion, the Grüneisen parameter, and the volume and bulk modulus when warm", "method": {"name": "quasi-harmonic phonons, starting from the crystal as relaxed in r²SCAN", "program": "The DFT code; the learned potential PET-OMAD; the learned potential PET-MAD; the learned potential PET-OMat", "settings": {"functional": "PBEsol", "axes": false}, "run_in": "PBEsol", "by_quantity": ["bulk modulus: PBEsol, Reuss's bound at 300 K, on the crystal relaxed again in that", "Grüneisen parameter, linear thermal expansion: PBEsol, quasi-harmonic to first order, at 300 K, on the crystal relaxed again in that", "heat capacity: PBEsol, quasi-harmonic to first order, at constant pressure, with the electrons' part, if any, at 300 K, on the crystal relaxed again in that"], "in_general": "Phonons at a few wavevectors are calculated with the crystal pulled and pushed, after relaxing it in the chosen functional. Grüneisen's relation gives the expansion, at the volume of 0 K. Further anharmonicity and magnetic disorder are left out. For 50 simple crystals at 300 K, PBEsol and r²SCAN were typically 5–10% off measurement, and one time in ten a quarter off (Adachi, 2009; Corruccini and Gniewek, 1961; others). The DFT code gives the forces and stresses. Our own scripts take the compliance and the phonons by finite differences, and sum over the modes. Learned potentials, on structures that they relaxed, usually guide the choice of wavevectors and swelling.", "caveats": ["Learned potentials only chose its wavevectors and screened its stability.", "Here the full approximation takes each frequency as a straight line in the strain. In our test on seven cubic crystals, a fifth to a third of its rise over the first-order value came from that simplification.", "This first-order formula was chosen here over the full quasi-harmonic one because it matched measured expansions better, and this crystal may have been among those compared."]}, "values": {"mean_linear_thermal_expansion_at_300_K_by_PBEsol_in_10⁻⁶/K": 20.3, "mean_linear_thermal_expansion_from_300_to_1000_K_by_PBEsol_in_10⁻⁶/K": null, "mean_Grüneisen_parameter_at_300_K_by_PBEsol": 1.06, "thermal_pressure_coefficient_at_300_K_by_PBEsol_in_MPa/K": 1.09, "Reuss_bulk_modulus_at_300_K_by_PBEsol_in_GPa": "17.2 (and 18.1 at 0 K without vibrations)", "heat_capacity_at_constant_pressure_at_300_K_by_PBEsol_in_J/(K·mol_of_atoms)": 25.6, "volume_at_300_K_with_vibrations_by_PBEsol_in_Å³_per_atom": "41.37 (and 40.58 without them)", "mean_linear_thermal_expansion_at_300_K_in_the_full_quasi-harmonic_approximation_by_PBEsol_in_10⁻⁶/K": 21.8, "share_of_the_positive_part_of_the_expansion_at_300_K_that_modes_with_a_negative_Grüneisen_parameter_cancel_by_PBEsol_in_%": 0}, "structure": {"cell": {"a": 5.568}, "sites": [["Ca", "4a", 0, 0, 0]], "relaxed_in": "r²SCAN", "starting_structure": "a measured one from the Crystallography Open Database"}, "notes_on_the_results": {"notes": ["Thermal expansion, quasi-harmonic to first order, in the DFT code with PBEsol, after relaxing the crystal again in that method, to 40.58 Å³ per atom. The phonons are frozen waves at 6 special wavevectors, in supercells of up to 6 atoms, with the crystal pulled and pushed by up to 0.8%. The wavevectors were chosen by the learned potentials PET-OMAD and PET-MAD, which give 21.2 and 19.6 × 10⁻⁶/K for the mean coefficient, on structures that the potentials relaxed and DFT didn't. In our tests such a set typically missed a denser one's mean coefficient by 1%, and one time in ten by 4%.", "At 300 K the mean linear coefficient is 20.3 × 10⁻⁶/K. The mean coefficient is 16.1 at 100 K, 19.5 at 200 K, 20.7 at 400 K, 20.9 at 500 K and 21.1 at 700 K. By 1000 K its mean length has changed by over 1.7%, beyond which this first-order theory isn't trusted. At face value, and if the crystal stays solid, it gives 21.4 at 1000 K, 21.7 at 1300 K and an average of 21.0 from 300 to 1000 K, which isn't counted as a result. The modes and the stiffness are kept as at 0 K, so a real crystal's coefficient usually rises further when hot.", "At 300 K the coefficient is the mean Grüneisen parameter, 1.06, times the heat capacity, 1.02 J/(K cm³), over three times the bulk modulus, 17.9 GPa by Reuss's bound, all at the volume that zero-point motion gives at 0 K. The first two multiply to the thermal pressure coefficient, by which the pressure rises at fixed volume: 1.09 MPa/K. The full quasi-harmonic approximation, which lets the crystal soften as it swells, gives 21.8 × 10⁻⁶/K, which is no surer. Here the full approximation takes each frequency as a straight line in the strain. In our test on seven cubic crystals, a fifth to a third of its rise over the first-order value came from that simplification.", "The lowest third of the modes, at 75 cm⁻¹ on average, have a Grüneisen parameter of 0.77, and add 4.8 × 10⁻⁶/K to the mean coefficient. For the middle third (117 cm⁻¹) those are 1.06 and 6.5, and for the highest (148 cm⁻¹) 1.45 and 8.8. In our test, a finer set of wavevectors typically moved such a parameter by under 0.1, but by up to 0.4, and a frequency by up to 6%. The electrons add 0.2 × 10⁻⁶/K to the mean coefficient. No mode at these wavevectors has a negative Grüneisen parameter.", "Zero-point motion changes the static crystal's volume by +0.54%, and warming to 300 K by a further +1.39%, which makes 41.37 Å³ per atom. That takes the bulk modulus from the static crystal's 18.1 GPa to 17.2. The heat capacity at 300 K is 25.2 J/(K·mol of atoms) at constant volume, and 25.6 at constant pressure. Of each, 0.9 is the electrons'.", "The calculated modes' frequencies follow, in cm⁻¹ at the volume of 0 K, with each one's Grüneisen parameter under an even pressure in brackets. At q = (1/6, 1/6, 1/6), which stands for 7.4% of the zone: 2 × 37 (0.50), 83 (1.26). At L, which stands for 3.7% of the zone: 2 × 77 (0.59), 157 (1.61). At q = (1/2, 1/6, 1/6), which stands for 22.2% of the zone: 81 (0.94), 88 (0.82), 130 (1.38). At q = (1/2, 1/2, 1/6), which stands for 22.2% of the zone: 75 (0.60), 109 (1.10), 147 (1.50). At q = (5/6, 1/6, 1/6), which stands for 22.2% of the zone: 119 (0.89), 128 (1.12), 160 (1.53). At q = (5/6, 1/2, 1/6), which stands for 22.2% of the zone: 102 (0.90), 136 (1.30), 152 (1.47). Here q is in the reciprocal axes of the conventional cell.", "In DFT the crystal is stable at the wavevectors that were calculated, near the volume that zero-point motion gives it, and hasn't been tested elsewhere. The electrons are smeared by 0.25 eV, which can hide an instability that comes from states near the Fermi level. The crystal is stable throughout the zone in the learned potentials PET-OMAD, PET-MAD and PET-OMat, on structures that the potentials relaxed and DFT didn't. Left out are defects, melting and other changes of phase, and any anharmonicity beyond the modes' shift with strain."], "on_the_method": {"caveats": ["The wavevectors were chosen by the learned potentials PET-OMAD and PET-MAD, which give 21.2 and 19.6 × 10⁻⁶/K for the mean coefficient, on structures that the potentials relaxed and DFT didn't. In our tests such a set typically missed a denser one's mean coefficient by 1%, and one time in ten by 4%.", "For the middle third (117 cm⁻¹) those are 1.06 and 6.5, and for the highest (148 cm⁻¹) 1.45 and 8.8. In our test, a finer set of wavevectors typically moved such a parameter by under 0.1, but by up to 0.4, and a frequency by up to 6%."]}}, "run_times": {"this_calculation": ["PBEsol single point, 19 runs: from 1 s (1 atom, 6×6×6 k-mesh) to 10 s (6 atoms, 126 k-points) on 4 vCPUs (AMD EPYC), summing to 90 s.", "PBEsol relaxation, 2 runs (1 atom): 2 s (13×13×13 k-mesh, 5 steps) and 2 s (17×17×17 k-mesh, 2 steps) on 4 vCPUs (AMD EPYC).", "The learned potential PET-OMAD, relaxation, and quasi-harmonic phonons in supercells (1-atom unit cell): 20 s on 4 vCPUs (Intel Xeon).", "The learned potential PET-MAD, relaxation, and quasi-harmonic phonons in supercells (1-atom unit cell): 21 s on 4 vCPUs (Intel Xeon).", "The learned potential PET-OMat, relaxation, and quasi-harmonic phonons in supercells (1-atom unit cell): 19 s on 4 vCPUs (Intel Xeon).", "Together these used 10 vCPU-minutes."]}}